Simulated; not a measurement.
{"formula": "SbP5", "space_group": "P2_1/m", "property": "orbital make-up of the electronic states", "method": {"name": "r²SCAN, with Löwdin's projections of the states", "program": "our DFT code", "known_error": "In our tests on 61 crystals, our DFT code and VASP agreed within 0.05 eV on a centre and 1 point on a share nine times in ten, but another choice of orbitals often changes a share by 10 to 60% of itself, and typically moves a centre by 0.1 eV, or by 0.3 for an early metal's d and 0.7 for a metal's p."}, "notes": ["Our DFT code projects the states on free atoms' orbitals, made orthogonal by Löwdin's method, and our own script averages over energy, so counts and shares are approximate.", "A shell's centre is the mean energy of the middle 80% of its filled states, over all its element's atoms, and its marks are the means around their 10% and 90% points. Its count includes its share of the bonds, so a formally empty shell has one too.", "Energies are from the Fermi level, and states are counted down to −17 eV. A shell may have gaps between its marks, so its centre is a mean and needn't be a level. Weight in a distant band can pull a mark far out, and the centre too.", "Densities of states are of both spins, and are converged to about 5%, except beside narrow peaks and in dips. Those at the Fermi level are averaged over about 0.1 eV, so beside a steep edge they take in its tail.", "The rest of the states lies in shells that aren't named, such as most elements' outer s, or in no orbital, as between the atoms.", "These states are calculated without spin–orbit coupling, which would split Sb 5p."], "values": {"filled_shells": {"Sb 5s": {"electrons_per_atom": 1.9, "centre_eV": -9.13, "lower_mark_eV": -12.3, "upper_mark_eV": -2.8}, "Sb 5p": {"electrons_per_atom": 2.7, "centre_eV": -4.17, "lower_mark_eV": -9.2, "upper_mark_eV": -1.5}, "P 3p": {"electrons_per_atom": 3.4, "centre_eV": -4.64, "lower_mark_eV": -10.7, "upper_mark_eV": -1.5}}, "states_at_the_fermi_level_per_eV_per_atom": 0.1, "mean_states_per_eV_per_atom_in_ranges_from_the_fermi_level": {"−1.5 to 0 eV": 0.26, "−0.3 to 0 eV": 0.071, "0 to 0.3 eV": 0.11, "0 to 1.5 eV": 0.36}, "shares_at_the_fermi_level_percent": {"P 3p": 52, "Sb 5p": 26, "Sb 5s": 2, "the rest": 20}, "states_at_the_fermi_level_per_eV_per_atom_of_its_element": {"Sb 5s": 0.013, "Sb 5p": 0.16, "P 3p": 0.064}}, "structure": {"cell": {"a": 4.856, "b": 9.534, "c": 5.757, "beta": 103.82}, "sites": [["Sb", "2e", -0.0358, 0.25, 0.4714], ["P", "2e", 0.2993, 0.25, 0.907], ["P", "4f", 0.2886, 0.515, 0.3835], ["P", "4f", 0.3707, 0.587, 0.0443]], "relaxed_in": "r²SCAN", "starting_structure": "a calculated one from the Open Quantum Materials Database"}, "ground_state": {"method": "r²SCAN", "program": "our DFT code", "energy_above_hull_meV_per_atom": 110, "magnetic_order": "none"}, "notes_on_the_results": {"notes": ["Within 1.5 eV of the Fermi level the density of states, per eV and atom and averaged over about 0.1 eV, is highest (0.64) at +1.30 eV. Within 1.5 eV of the Fermi level it is lowest (0.068) at −0.20 eV."]}, "run_times": {"this_property": ["Our DFT code, r²SCAN single point with density of states (12 atoms, 224 k-points, 1,176-point k-mesh for the density of states): 54 s on 16 vCPUs (Intel Xeon)."]}}